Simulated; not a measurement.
{"formula": "TiMnCoPt", "space_group": "F-43m", "property": "magnetocrystalline anisotropy and orbital moments", "method": {"name": "r²SCAN with spin–orbit coupling, by second variation with a local stand-in for r²SCAN's exchange–correlation kernel in the spins' response", "program": "dft", "known_error": "We haven't tested its orbital moments against measurements."}, "notes": ["These values belong to the calculated collinear order, which may well not be the real one, and another order would have others.", "Orbital moments are means over a site's atoms, within atomic spheres, in second variation, and positive where parallel to the atom's spin.", "The finest k-mesh has 729 points, with 44 empty bands and a smearing of 0.1 eV.", "The remaining notes are on the crystal's structure and ground state.", "r²SCAN puts the magnetic metals Cr, Fe and Co too low in energy beside many of their compounds, so one that has been made can seem unstable, most of all where that element is among its competing phases.", "r²SCAN can give a metal moments that are too large, or that the real one lacks, and can choose the wrong order."], "structure": {"cell": {"a": 6.099}, "sites": [["Ti", "4a", 0, 0, 0], ["Mn", "4b", 0.5, 0.5, 0.5], ["Co", "4c", 0.25, 0.25, 0.25], ["Pt", "4d", 0.75, 0.75, 0.75]], "relaxed_in": "r²SCAN", "starting_structure": "a calculated one from the Alexandria database"}, "values": {"anisotropy_constant_MJ_per_m3": null, "spin_magnetisation_T": 1.22, "orbital_moments_μB": {"spins along a": {"Mn": 0.017, "Co": 0.037, "Pt": 0.057}}}, "ground_state": {"method": "r²SCAN", "program": "dft", "energy_above_hull_meV_per_atom": 8, "magnetic_order": "ferromagnetic"}, "notes_on_the_results": {"notes": ["Spin–orbit coupling is added to the collinear state by second variation. In r²SCAN the spin moments within atomic spheres are Mn 3.90, Co 1.72, Pt 0.39 μB.", "The crystal and its order are cubic, so to second order in the coupling no direction is favoured. The fourth-order constant that is left isn't calculated. In a metal it is usually some hundredths of a MJ/m³, but can be much more where an atom has a large orbital moment."]}, "run_times": {"this_property": ["r²SCAN single point with force-theorem magnetic anisotropy (4 atoms, 9×9×9 k-mesh, spin-polarised): 38 s on 4 vCPUs (Intel Xeon)."]}}